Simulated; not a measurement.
{"formula": "Hg5TeS4", "space_group": "P3m1", "property": "plasma frequency and Fermi velocity", "method": {"name": "r²SCAN+rVV10", "program": "The DFT code and BoltzTraP2 26.3.1", "known_error": "In our tests on 28 metals, its plasma frequencies missed the measured ones by 13% in the median and were mostly too high, most of all in the magnets Fe and FeSn, at 1.7 and 2.6 times the measured."}, "notes": ["BoltzTraP2 interpolated the bands from 15086 irreducible k-points. The sums over the Fermi surface are at 300 K, without spin–orbit coupling. The plasma frequency is Drude's, unscreened. All electrons are taken to have one mean free path λ, which isn't calculated. Correlations that make electrons heavier are left out."], "caution": "Some of these results are doubtful; see the notes after them.", "values": {"plasma_frequency_eV": 0.57, "rms_fermi_velocity_1e5_m_per_s": 2.61, "resistivity_times_mean_free_path_1e-16_ohm_m2": 469, "lowest_plasma_frequency_eV": 0.23, "highest_plasma_frequency_eV": 0.68, "resistivity_times_mean_free_path_along_best_axis_1e-16_ohm_m2": 330, "resistivity_times_mean_free_path_along_worst_axis_1e-16_ohm_m2": null}, "structure": {"cell": {"a": 4.249, "c": 34.92}, "sites": [["Hg", "1a", 0, 0, 0], ["Hg", "1a", 0, 0, 0.1915], ["Hg", "1a", 0, 0, 0.3826], ["Hg", "1a", 0, 0, 0.5746], ["Hg", "1a", 0, 0, 0.7882], ["Hg", "1b", "1/3", "2/3", 0.0958], ["Hg", "1b", "1/3", "2/3", 0.2871], ["Hg", "1b", "1/3", "2/3", 0.4782], ["Hg", "1b", "1/3", "2/3", 0.6926], ["Hg", "1b", "1/3", "2/3", 0.9052], ["Te", "1a", 0, 0, 0.6558], ["Te", "1a", 0, 0, 0.8685], ["S", "1a", 0, 0, 0.0732], ["S", "1a", 0, 0, 0.2651], ["S", "1a", 0, 0, 0.4566], ["S", "1b", "1/3", "2/3", 0.1692], ["S", "1b", "1/3", "2/3", 0.3609], ["S", "1b", "1/3", "2/3", 0.5523], ["S", "1b", "1/3", "2/3", 0.7646], ["S", "1b", "1/3", "2/3", 0.9771]], "relaxed_in": "r²SCAN+rVV10", "starting_structure": "a calculated one from the Alexandria database"}, "ground_state": {"method": "r²SCAN+rVV10", "program": "dft", "energy_above_hull_meV_per_atom": 63, "magnetic_order": "none"}, "notes_on_the_results": {"notes": ["The plasma frequency is 0.68 eV in the ab plane and 0.23 along c, with a root mean square of 0.57.", "The resistivity times λ is 330 × 10⁻¹⁶ Ω m² in the ab plane and 3000 along c, with a harmonic mean of 469. A product of over 999 isn't given as a value, since it is only rough, and the k-mesh's noise can make it far too low.", "In this method it has few carriers, whose number rests on a slight overlap of the bands, so these figures are only rough.", "The remaining notes are on the crystal's structure and ground state.", "The ground state's bands, in r²SCAN+rVV10, touch or overlap only slightly, and that functional can close a real gap."]}, "run_times": {"this_property": ["r²SCAN+rVV10 single point with band energies, 34 runs (20 atoms, 144 k-points): from 26 s (bands at 19 k-points) to 6.5 min (bands at 1,161 k-points) on 16 vCPUs (AMD EPYC), summing to 2.4 h.", "BoltzTraP2, band interpolation and Boltzmann transport, 6 runs (20 atoms): from 2 s (8 bands, 60 irreducible k-points) to 31 s (8 bands, 2,114 irreducible k-points) on 4 vCPUs (AMD EPYC), summing to 47 s.", "BoltzTraP2, band interpolation and Boltzmann transport, 2 runs (20 atoms, 8 bands): 3.3 min (7,205 irreducible k-points) and 19 min (15,086 irreducible k-points) on 32 vCPUs (Intel Xeon).", "Together these used 50 vCPU-hours."]}}